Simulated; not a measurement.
{"formula": "PtAu2", "space_group": "P-3m1", "property": "relaxed structure and formation energy", "method": {"name": "r²SCAN", "program": "dft", "known_error": "On alloys and other crystals with few anions or none in our tests, it missed measured formation enthalpies by 0.05 eV per atom and volumes by 1.5% on average. Its competing phases and elements may have used any of our builds. Put on one zero, their energies agreed within 0.13 meV per atom in nine of ten, but about one magnetic run in fifty ended in another state."}, "notes": ["A learned potential took the relaxation's first steps, and DFT finished it. No distortion of lower symmetry was looked for, except any that an order of spins or orbitals brings, so the crystal may be unstable against one.", "The values with spin–orbit coupling rest on a further run, with no atom moved. All the others leave it out.", "The hull is built from a list of measured and predicted phases of these elements, in the same method. Most of those were relaxed by a learned potential and then loosely by DFT, which in a few left the potential's cell as it was.", "In our tests the cohesive energies of 22 transition metals missed by 0.4 eV per atom on average, and a compound carries its elements' errors in proportion.", "The states at the Fermi level are averaged over about 0.1 eV.", "The formation energy is relative to fcc Pt and fcc Au.", "Our list of phases has no other structure of this formula, so none was compared."], "structure": {"cell": {"a": 2.855, "c": 7.082}, "sites": [["Pt", "1a", 0, 0, 0], ["Au", "2d", "1/3", "2/3", 0.3303]], "relaxed_in": "r²SCAN", "before_relaxation": {"source": "a calculated one from the Alexandria database", "space_group": "P-3m1", "cell": {"a": 2.886, "c": 7.146}, "sites": [["Pt", "1a", 0, 0, 0], ["Au", "2d", "1/3", "2/3", 0.3297]]}}, "values": {"formation_energy_eV_per_atom": 0.012, "energy_above_hull_meV_per_atom": 12, "cohesive_energy_eV_per_atom": 4.16, "band_gap_eV": 0.0, "states_at_fermi_level_per_eV_per_atom": 0.41, "unenhanced_sommerfeld_coefficient_mJ_per_K2_per_mol_of_atoms": 0.96, "density_g_per_cm3": 19.56, "volume_Å3_per_atom": 16.66, "magnetic_order": "none", "formation_energy_with_spin_orbit_eV_per_atom": 0.009, "band_gap_with_spin_orbit_eV": 0.0, "states_at_fermi_level_with_spin_orbit_per_eV_per_atom": 0.42, "dimensions_of_bonding": 3, "is_polar": false, "nearest_neighbours_Å": {"Au–Au": 2.85, "Pt–Pt": 2.85}, "neighbours": {"Pt": "6 Pt at 2.85 Å and 6 Au at 2.86 Å [cuboctahedron]", "Au": "9 Au (6 at 2.85 and 3 at 2.91 Å) and 3 Pt at 2.86 Å [cuboctahedron]"}, "lowest_mixture_of_other_formulas": [{"formula": "Au", "share_of_atoms": 0.667}, {"formula": "Pt", "share_of_atoms": 0.333}], "energy_above_that_mixture_meV_per_atom": 12}, "notes_on_the_results": {"notes": ["The relaxed crystal is itself among the listed phases, one from Alexandria.", "No lower state came from starting with parallel spins."]}, "run_times": {"relaxation_and_ground_state": ["r²SCAN single point, 4 runs (3 atoms): from 4 s to 11 s (both of those: 576 k-points, spin-polarised, light settings) on 4 vCPUs, summing to 26 s.", "r²SCAN relaxation (3 atoms, 882 k-points, 6 steps): 13 s on 4 vCPUs (Intel Xeon Platinum 8259CL).", "r²SCAN relaxation (3 atoms, 4,608 k-points, 7 steps): 8 s on 16 vCPUs (AMD EPYC).", "r²SCAN single point with band energies (3 atoms, 1,125 k-points, bands at 449 k-points): 9 s on 4 vCPUs (AMD EPYC 9R45).", "r²SCAN single point with density of states (3 atoms, 3,087 k-points): 8 s on 4 vCPUs (AMD EPYC 9R45).", "r²SCAN+SOC single point with density of states (3 atoms, 3,087 k-points): 23 s on 4 vCPUs (AMD EPYC 9R45).", "Together these used 7.4 vCPU-minutes."]}}